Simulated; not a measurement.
{"material": "amorphous Sn₀.₉Ti₀.₁O₂ on Si", "family": "amorphous insulators on silicon, germanium and other cubic channels", "design": {"channel": "Si", "host": "Sn", "guest": "Ti", "share": 0.1, "nitrogen": 0}, "what": "one periodic stack of amorphous Sn₀.₉Ti₀.₁O₂ and Si(001), with two interfaces", "formula": "Sn36Ti4O96Si88", "method": "A stack is periodic, with two abrupt interfaces on Si(001), and has no native oxide, interlayer, hydrogen or fixed charge. The insulator has just enough extra anions to take the electrons of the faces' cut bonds. The insulator was melted and quenched between the faces by the learned potential PET-MAD, with every mass set to 25 u, under restraints that keep the channel whole, its back bonds free of anions, the anions apart and the film unpolarised. Then r²SCAN relaxed it for up to about eight steps at one k-point, with the channel's inner planes held, and lined up the two sides by the potentials at their atoms. The insulator's edges are medians over 6 cells of the glass alone, which PET-MAD quenched and r²SCAN relaxed. They are from PBE0 with 1/ε∞ of exact exchange, in one snapshot of PET-MAD's zero-point and 300 K vibrations. The channel's edges are HSE06's at r²SCAN's lattice, with the valence edge raised as spin–orbit coupling raises r²SCAN's. The code is our DFT code, but for the channel's lattice and spin–orbit shift and the glass's ε∞, which are VASP's.", "check_against_measurements": {"summary": "This method failed its check, against internal photoemission from one group on 12 channels and photoemission from seven groups on silicon. Between channels, a change in the insulator's conduction edge over the channel's valence edge was 0.68 eV off (root mean square), where 0.5 was allowed and predicting no change gives 0.70. A change of insulator was 0.69 eV off for electrons, against 0.64, and 0.87 for holes, against 0.92. Without silica, both were about twice as far off as predicting no change. Against internal photoemission, the conduction edges of insulators other than silica lay 0.5 eV too low on silicon, on average, and 0.5 eV too high on germanium. Barriers for holes were 0.7 eV too high on average, and Al₂O₃'s and HfO₂'s on silicon 0.9 to 2.3 eV too high. Nine of the alloy channels weren't compared, SiGe among them. The channel's gap, which the barrier for electrons subtracts, is unchecked, as are the density, the permittivity and the bonds.", "properties": {}}, "caveats": ["The potential feels no long-range field, and it sets where the ions near the interface end up, and so the interface's dipole. Melting eight pairs again in r²SCAN moved their mean barriers by up to 0.7 eV, and the standard errors leave that out.", "A stack has a gap if r²SCAN gives it over 0.3 eV at its one k-point. The others are averaged in, and the mean is unsound if they are the majority.", "By our own rule, a cell is partly crystallised if its cations' strongest Bragg peak is over half a perfect crystal's. Glassy ones have 0.15 to 0.4 of it, and some lie between.", "The hybrid's gaps of these glasses can miss those of real films by about 2 eV either way. Silica's is 9.9 eV against a measured 8.9 (Afanas'ev and Stesmans, 2000)."], "this_stack": {"electron_barrier_ev": null, "hole_barrier_ev": null, "r2scan_gap_at_one_k_point_ev": 0.047}, "mean_of_all_stacks": {"electron_barrier_ev": null, "hole_barrier_ev": null, "percent_with_a_gap": 30.0}, "partly_crystallised": false, "strongest_bragg_peak_of_the_cations": 0.318, "mean_atom_of_the_channel_faces": {"bonds_to_insulator_anions": 2.25, "bonds_to_insulator_cations": 0.0, "bonds_along_the_face": 0.0, "share_with_under_four_bonds": 0.0}, "largest_force_left_ev_angstrom": 0.111, "quench_ps": 15.3, "structure_from_learned_potential": {"lattice_angstrom": [[10.88, 0.0, 0.0], [0.0, 10.88, 0.0], [0.0, 0.0, 31.239]], "sites_fractional": [["Si", 0.0876, 0.9433, 0.4548], ["Si", 0.2197, 0.2091, 0.4377], ["Si", 0.9699, 0.4653, 0.4351], ["Si", 0.3133, 0.7782, 0.4542], ["Si", 0.4817, 0.9929, 0.4321], ["Si", 0.7792, 0.2417, 0.4314], ["Si", 0.5269, 0.5084, 0.4402], ["Si", 0.7285, 0.7265, 0.4382], ["Si", 0.1185, 0.3617, 0.3931], ["Si", 0.3741, 0.1349, 0.3904], ["Si", 0.0578, 0.9308, 0.383], ["Si", 0.3738, 0.6223, 0.4], ["Si", 0.6341, 0.3679, 0.3924], ["Si", 0.8977, 0.1016, 0.3848], ["Si", 0.6281, 0.8749, 0.3934], ["Si", 0.869, 0.618, 0.3928], ["Si", 0.0005, 0.2493, 0.3452], ["Si", 0.2449, 0.0034, 0.349], ["Si", 0.9917, 0.7478, 0.3493], ["Si", 0.2479, 0.4986, 0.3529], ["Si", 0.502, 0.2546, 0.3481], ["Si", 0.7474, 0.9961, 0.3472], ["Si", 0.4964, 0.7473, 0.3511], ["Si", 0.7473, 0.4985, 0.3475], ["Si", 0.125, 0.125, 0.3047], ["Si", 0.375, 0.375, 0.3047], ["Si", 0.125, 0.625, 0.3047], ["Si", 0.375, 0.875, 0.3047], ["Si", 0.625, 0.125, 0.3047], ["Si", 0.875, 0.375, 0.3047], ["Si", 0.625, 0.625, 0.3047], ["Si", 0.875, 0.875, 0.3047], ["Si", 0.0, 0.0, 0.2612], ["Si", 0.25, 0.25, 0.2612], ["Si", 0.0, 0.5, 0.2612], ["Si", 0.25, 0.75, 0.2612], ["Si", 0.5, 0.0, 0.2612], ["Si", 0.75, 0.25, 0.2612], ["Si", 0.5, 0.5, 0.2612], ["Si", 0.75, 0.75, 0.2612], ["Si", 0.125, 0.375, 0.2177], ["Si", 0.375, 0.125, 0.2177], ["Si", 0.125, 0.875, 0.2177], ["Si", 0.375, 0.625, 0.2177], ["Si", 0.625, 0.375, 0.2177], ["Si", 0.875, 0.125, 0.2177], ["Si", 0.625, 0.875, 0.2177], ["Si", 0.875, 0.625, 0.2177], ["Si", 0.0, 0.25, 0.1741], ["Si", 0.25, 0.0, 0.1741], ["Si", 0.0, 0.75, 0.1741], ["Si", 0.25, 0.5, 0.1741], ["Si", 0.5, 0.25, 0.1741], ["Si", 0.75, 0.0, 0.1741], ["Si", 0.5, 0.75, 0.1741], ["Si", 0.75, 0.5, 0.1741], ["Si", 0.125, 0.125, 0.1306], ["Si", 0.375, 0.375, 0.1306], ["Si", 0.125, 0.625, 0.1306], ["Si", 0.375, 0.875, 0.1306], ["Si", 0.625, 0.125, 0.1306], ["Si", 0.875, 0.375, 0.1306], ["Si", 0.625, 0.625, 0.1306], ["Si", 0.875, 0.875, 0.1306], ["Si", 0.004, 0.0006, 0.0861], ["Si", 0.2527, 0.2431, 0.0855], ["Si", 0.9984, 0.5007, 0.0847], ["Si", 0.2493, 0.7531, 0.0871], ["Si", 0.4986, 0.0013, 0.0885], ["Si", 0.7497, 0.2484, 0.0854], ["Si", 0.5032, 0.4945, 0.084], ["Si", 0.7504, 0.7509, 0.0882], ["Si", 0.1149, 0.3556, 0.0421], ["Si", 0.3826, 0.1178, 0.0405], ["Si", 0.1366, 0.8867, 0.0413], ["Si", 0.3842, 0.6357, 0.0449], ["Si", 0.6181, 0.3581, 0.0371], ["Si", 0.8767, 0.1204, 0.0429], ["Si", 0.6224, 0.8742, 0.0476], ["Si", 0.8794, 0.6448, 0.0408], ["Si", 0.9703, 0.2602, 0.9952], ["Si", 0.2838, 0.9799, 0.994], ["Si", 0.0268, 0.7507, 0.9991], ["Si", 0.2575, 0.554, 0.9938], ["Si", 0.536, 0.1925, 0.9918], ["Si", 0.7441, 0.9942, 0.0047], ["Si", 0.488, 0.7741, 0.0007], ["Si", 0.7495, 0.4536, 0.9884], ["O", 0.6487, 0.0953, 0.9857], ["Sn", 0.2762, 0.8478, 0.6505], ["O", 0.2508, 0.1556, 0.7876], ["O", 0.2759, 0.6682, 0.6503], ["O", 0.4757, 0.7634, 0.591], ["O", 0.9611, 0.5915, 0.7174], ["Sn", 0.4988, 0.1768, 0.6661], ["Sn", 0.8814, 0.7096, 0.6056], ["O", 0.3261, 0.4319, 0.6489], ["O", 0.7845, 0.591, 0.0036], ["O", 0.7678, 0.6226, 0.6477], ["O", 0.5235, 0.09, 0.7242], ["O", 0.7438, 0.8167, 0.582], ["O", 0.6267, 0.6199, 0.4477], ["Sn", 0.2957, 0.6621, 0.8237], ["O", 0.1285, 0.638, 0.9889], ["Sn", 0.4052, 0.5929, 0.6139], ["O", 0.5104, 0.5704, 0.6738], ["O", 0.8038, 0.9024, 0.9701], ["O", 0.3755, 0.2757, 0.8802], ["O", 0.9576, 0.5573, 0.5793], ["Sn", 0.1102, 0.6863, 0.7383], ["Sn", 0.8379, 0.8955, 0.5265], ["O", 0.9773, 0.9504, 0.4881], ["O", 0.6459, 0.0239, 0.8848], ["O", 0.2559, 0.0266, 0.5362], ["O", 0.1181, 0.6598, 0.8015], ["O", 0.4885, 0.3327, 0.7125], ["O", 0.232, 0.3497, 0.7179], ["O", 0.4339, 0.9318, 0.6543], ["O", 0.3671, 0.8945, 0.4274], ["O", 0.4782, 0.543, 0.88], ["O", 0.1227, 0.9511, 0.8235], ["O", 0.2814, 0.6081, 0.7415], ["Sn", 0.108, 0.2414, 0.7487], ["O", 0.1162, 0.36, 0.798], ["Sn", 0.7014, 0.0201, 0.7079], ["O", 0.1461, 0.3218, 0.6061], ["O", 0.1311, 0.9752, 0.6392], ["O", 0.5548, 0.7044, 0.9617], ["Sn", 0.614, 0.1199, 0.5208], ["O", 0.3863, 0.7669, 0.4992], ["Sn", 0.1243, 0.5704, 0.5283], ["O", 0.4332, 0.3551, 0.7998], ["O", 0.3799, 0.2501, 0.5582], ["O", 0.4973, 0.0207, 0.4832], ["O", 0.7229, 0.2016, 0.7211], ["O", 0.4784, 0.4516, 0.4837], ["Sn", 0.3876, 0.8893, 0.5465], ["O", 0.7743, 0.7808, 0.4834], ["O", 0.2416, 0.8361, 0.584], ["O", 0.3424, 0.5172, 0.5599], ["O", 0.7682, 0.4233, 0.6955], ["O", 0.2599, 0.7526, 0.8775], ["Sn", 0.6503, 0.4646, 0.6481], ["O", 0.3752, 0.0381, 0.8583], ["O", 0.234, 0.493, 0.8496], ["Sn", 0.242, 0.2363, 0.9371], ["Sn", 0.9627, 0.9642, 0.7944], ["Sn", 0.0211, 0.9538, 0.6913], ["O", 0.7735, 0.0548, 0.539], ["O", 0.6358, 0.0569, 0.646], ["Sn", 0.0437, 0.4917, 0.8377], ["O", 0.292, 0.5597, 0.9437], ["O", 0.6971, 0.1584, 0.4616], ["Sn", 0.4818, 0.3985, 0.5463], ["Sn", 0.7029, 0.9982, 0.8257], ["O", 0.9174, 0.3592, 0.8599], ["Sn", 0.5154, 0.1555, 0.88], ["Sn", 0.7722, 0.6961, 0.8245], ["Ti", 0.2207, 0.2959, 0.6578], ["O", 0.465, 0.609, 0.8002], ["O", 0.6953, 0.5467, 0.853], ["Sn", 0.82, 0.4709, 0.7554], ["O", 0.6937, 0.8459, 0.6826], ["Sn", 0.6147, 0.6225, 0.9109], ["O", 0.5336, 0.989, 0.565], ["Sn", 0.5708, 0.2502, 0.7624], ["Sn", 0.5082, 0.7752, 0.7638], ["Sn", 0.9636, 0.1768, 0.8862], ["Ti", 0.2798, 0.9925, 0.8163], ["Sn", 0.1571, 0.6605, 0.917], ["O", 0.0255, 0.2198, 0.9495], ["O", 0.3817, 0.8678, 0.9821], ["O", 0.5708, 0.5155, 0.5907], ["O", 0.944, 0.7967, 0.6588], ["O", 0.0405, 0.0643, 0.7454], ["O", 0.8755, 0.0992, 0.8291], ["O", 0.9611, 0.8303, 0.7426], ["O", 0.85, 0.3214, 0.6253], ["O", 0.0636, 0.229, 0.6821], ["O", 0.2527, 0.2765, 0.4815], ["O", 0.3227, 0.1689, 0.6526], ["Sn", 0.1111, 0.9687, 0.5736], ["O", 0.8726, 0.3724, 0.9851], ["O", 0.9801, 0.0034, 0.9032], ["O", 0.5845, 0.3013, 0.6321], ["O", 0.0525, 0.1381, 0.5608], ["O", 0.3426, 0.8353, 0.7962], ["O", 0.874, 0.3515, 0.4479], ["O", 0.6151, 0.3223, 0.8637], ["O", 0.6257, 0.2921, 0.5357], ["O", 0.1406, 0.225, 0.8748], ["O", 0.4938, 0.2111, 0.9432], ["O", 0.1727, 0.8408, 0.7064], ["Ti", 0.7615, 0.3664, 0.8881], ["O", 0.7741, 0.9699, 0.7657], ["O", 0.9782, 0.8352, 0.565], ["Sn", 0.3725, 0.4791, 0.7093], ["O", 0.577, 0.129, 0.8107], ["Sn", 0.5923, 0.8892, 0.6203], ["O", 0.0718, 0.3743, 0.5314], ["O", 0.0217, 0.5515, 0.4719], ["O", 0.8718, 0.8499, 0.8372], ["O", 0.1492, 0.0812, 0.4509], ["O", 0.0125, 0.5867, 0.8905], ["Sn", 0.2074, 0.2303, 0.5422], ["Sn", 0.9794, 0.3669, 0.5862], ["Sn", 0.8731, 0.2555, 0.6862], ["O", 0.663, 0.4053, 0.7828], ["O", 0.736, 0.6505, 0.7557], ["O", 0.9342, 0.3245, 0.7443], ["O", 0.8727, 0.059, 0.678], ["O", 0.8977, 0.5604, 0.8055], ["O", 0.7544, 0.7369, 0.8946], ["O", 0.0133, 0.7766, 0.9458], ["O", 0.236, 0.0446, 0.9517], ["Sn", 0.8735, 0.8678, 0.9131], ["O", 0.1737, 0.8235, 0.4667], ["O", 0.2133, 0.4208, 0.009], ["Ti", 0.5376, 0.4655, 0.8315], ["Sn", 0.2682, 0.3032, 0.8313], ["Sn", 0.8235, 0.7207, 0.7033], ["O", 0.6296, 0.8182, 0.8172], ["O", 0.7051, 0.4724, 0.9374], ["O", 0.7942, 0.2268, 0.9113]]}, "structure_after_r2scan": {"lattice_angstrom": [[10.88, 0.0, 0.0], [0.0, 10.88, 0.0], [0.0, 0.0, 31.239]], "sites_fractional": [["Si", 0.1027, 0.9451, 0.4593], ["Si", 0.2334, 0.2085, 0.4375], ["Si", 0.9712, 0.4651, 0.4376], ["Si", 0.3243, 0.7755, 0.4558], ["Si", 0.4883, 0.9911, 0.4328], ["Si", 0.7873, 0.2411, 0.4317], ["Si", 0.5378, 0.51, 0.4416], ["Si", 0.7371, 0.7263, 0.4381], ["Si", 0.1234, 0.3618, 0.3946], ["Si", 0.38, 0.1313, 0.389], ["Si", 0.059, 0.9328, 0.3876], ["Si", 0.3814, 0.6206, 0.4011], ["Si", 0.6396, 0.3673, 0.3936], ["Si", 0.9018, 0.1021, 0.3859], ["Si", 0.6337, 0.8734, 0.3929], ["Si", 0.8747, 0.6179, 0.3922], ["Si", 0.0025, 0.2512, 0.3462], ["Si", 0.2439, 0.0022, 0.3497], ["Si", 0.9958, 0.752, 0.3502], ["Si", 0.2505, 0.4995, 0.3536], ["Si", 0.5055, 0.2568, 0.3483], ["Si", 0.7505, 0.9989, 0.3475], ["Si", 0.4987, 0.7475, 0.3515], ["Si", 0.7494, 0.4988, 0.3479], ["Si", 0.125, 0.125, 0.3047], ["Si", 0.375, 0.375, 0.3047], ["Si", 0.125, 0.625, 0.3047], ["Si", 0.375, 0.875, 0.3047], ["Si", 0.625, 0.125, 0.3047], ["Si", 0.875, 0.375, 0.3047], ["Si", 0.625, 0.625, 0.3047], ["Si", 0.875, 0.875, 0.3047], ["Si", 0.0, 0.0, 0.2612], ["Si", 0.25, 0.25, 0.2612], ["Si", 0.0, 0.5, 0.2612], ["Si", 0.25, 0.75, 0.2612], ["Si", 0.5, 0.0, 0.2612], ["Si", 0.75, 0.25, 0.2612], ["Si", 0.5, 0.5, 0.2612], ["Si", 0.75, 0.75, 0.2612], ["Si", 0.125, 0.375, 0.2177], ["Si", 0.375, 0.125, 0.2177], ["Si", 0.125, 0.875, 0.2177], ["Si", 0.375, 0.625, 0.2177], ["Si", 0.625, 0.375, 0.2177], ["Si", 0.875, 0.125, 0.2177], ["Si", 0.625, 0.875, 0.2177], ["Si", 0.875, 0.625, 0.2177], ["Si", 0.0, 0.25, 0.1741], ["Si", 0.25, 0.0, 0.1741], ["Si", 0.0, 0.75, 0.1741], ["Si", 0.25, 0.5, 0.1741], ["Si", 0.5, 0.25, 0.1741], ["Si", 0.75, 0.0, 0.1741], ["Si", 0.5, 0.75, 0.1741], ["Si", 0.75, 0.5, 0.1741], ["Si", 0.125, 0.125, 0.1306], ["Si", 0.375, 0.375, 0.1306], ["Si", 0.125, 0.625, 0.1306], ["Si", 0.375, 0.875, 0.1306], ["Si", 0.625, 0.125, 0.1306], ["Si", 0.875, 0.375, 0.1306], ["Si", 0.625, 0.625, 0.1306], ["Si", 0.875, 0.875, 0.1306], ["Si", 0.0061, 0.9993, 0.0865], ["Si", 0.2551, 0.2414, 0.0862], ["Si", 0.0002, 0.4987, 0.0844], ["Si", 0.2508, 0.7526, 0.0875], ["Si", 0.5009, 0.9986, 0.0885], ["Si", 0.7512, 0.2469, 0.0857], ["Si", 0.5046, 0.4928, 0.0843], ["Si", 0.7499, 0.7499, 0.0892], ["Si", 0.1223, 0.3552, 0.0426], ["Si", 0.3855, 0.1179, 0.0414], ["Si", 0.1389, 0.886, 0.0417], ["Si", 0.3858, 0.6347, 0.046], ["Si", 0.6198, 0.3565, 0.0374], ["Si", 0.8814, 0.1208, 0.0436], ["Si", 0.6245, 0.8709, 0.0475], ["Si", 0.8769, 0.6432, 0.0428], ["Si", 0.9765, 0.2606, 0.9967], ["Si", 0.2873, 0.979, 0.996], ["Si", 0.0295, 0.7428, 0.0025], ["Si", 0.2508, 0.5556, 0.9971], ["Si", 0.5395, 0.1899, 0.9935], ["Si", 0.7494, 0.9926, 0.0069], ["Si", 0.4898, 0.7702, 0.0012], ["Si", 0.7542, 0.4514, 0.9901], ["O", 0.6541, 0.0947, 0.9885], ["Sn", 0.2847, 0.8543, 0.6486], ["O", 0.2604, 0.1475, 0.7876], ["O", 0.3035, 0.6775, 0.654], ["O", 0.4887, 0.7632, 0.5938], ["O", 0.9676, 0.5823, 0.7182], ["Sn", 0.4901, 0.1501, 0.6637], ["Sn", 0.8905, 0.6935, 0.6048], ["O", 0.3273, 0.4376, 0.6504], ["O", 0.7849, 0.5906, 0.0046], ["O", 0.7782, 0.6089, 0.6476], ["O", 0.5312, 0.0788, 0.7238], ["O", 0.7538, 0.8072, 0.5819], ["O", 0.6376, 0.6211, 0.4515], ["Sn", 0.3013, 0.6526, 0.8184], ["O", 0.1151, 0.6189, 0.0007], ["Sn", 0.4224, 0.5898, 0.6165], ["O", 0.5262, 0.5533, 0.6746], ["O", 0.8104, 0.899, 0.9726], ["O", 0.3811, 0.2643, 0.8805], ["O", 0.9603, 0.5429, 0.5752], ["Sn", 0.1172, 0.6812, 0.7364], ["Sn", 0.8505, 0.8888, 0.5286], ["O", 0.0106, 0.9556, 0.5005], ["O", 0.6552, 0.0179, 0.8853], ["O", 0.2675, 0.0283, 0.5368], ["O", 0.1212, 0.6539, 0.8001], ["O", 0.4845, 0.319, 0.7154], ["O", 0.2297, 0.3539, 0.7184], ["O", 0.439, 0.9502, 0.6501], ["O", 0.3731, 0.8946, 0.4294], ["O", 0.4867, 0.5317, 0.8814], ["O", 0.1314, 0.9447, 0.8249], ["O", 0.2904, 0.6003, 0.7441], ["Sn", 0.1148, 0.2349, 0.748], ["O", 0.1187, 0.3443, 0.8], ["Sn", 0.7094, 0.0124, 0.7081], ["O", 0.1255, 0.3512, 0.6129], ["O", 0.1336, 0.9687, 0.6371], ["O", 0.5533, 0.6994, 0.9613], ["Sn", 0.629, 0.1153, 0.5206], ["O", 0.4048, 0.7641, 0.4995], ["Sn", 0.1249, 0.5576, 0.5303], ["O", 0.4408, 0.3477, 0.8022], ["O", 0.3764, 0.2595, 0.565], ["O", 0.5076, 0.0186, 0.4838], ["O", 0.7338, 0.1909, 0.725], ["O", 0.4906, 0.4517, 0.4852], ["Sn", 0.4, 0.8872, 0.546], ["O", 0.7962, 0.7881, 0.4805], ["O", 0.2531, 0.8359, 0.5826], ["O", 0.3563, 0.5237, 0.5621], ["O", 0.7694, 0.4129, 0.6978], ["O", 0.2723, 0.7458, 0.8728], ["Sn", 0.6642, 0.4427, 0.6459], ["O", 0.3851, 0.0282, 0.8577], ["O", 0.2415, 0.486, 0.8475], ["Sn", 0.249, 0.2316, 0.937], ["Sn", 0.972, 0.9554, 0.7942], ["Sn", 0.028, 0.9461, 0.6903], ["O", 0.7854, 0.048, 0.5419], ["O", 0.6496, 0.0509, 0.6461], ["Sn", 0.0511, 0.4842, 0.837], ["O", 0.2835, 0.5785, 0.9471], ["O", 0.7116, 0.1574, 0.4642], ["Sn", 0.4862, 0.3969, 0.5468], ["Sn", 0.712, 0.9922, 0.8259], ["O", 0.9274, 0.3537, 0.8629], ["Sn", 0.5238, 0.1485, 0.8806], ["Sn", 0.7802, 0.6901, 0.8243], ["Ti", 0.2168, 0.3049, 0.6571], ["O", 0.477, 0.6049, 0.8011], ["O", 0.7021, 0.544, 0.8544], ["Sn", 0.8265, 0.4636, 0.756], ["O", 0.6995, 0.8377, 0.6827], ["Sn", 0.621, 0.6177, 0.9116], ["O", 0.5448, 0.987, 0.565], ["Sn", 0.5796, 0.2423, 0.7618], ["Sn", 0.519, 0.7689, 0.7634], ["Sn", 0.9711, 0.1702, 0.8873], ["Ti", 0.2887, 0.9843, 0.8155], ["Sn", 0.1617, 0.6687, 0.9128], ["O", 0.0304, 0.2186, 0.9508], ["O", 0.3843, 0.8664, 0.984], ["O", 0.5843, 0.5049, 0.5913], ["O", 0.9511, 0.7853, 0.6588], ["O", 0.0509, 0.0561, 0.746], ["O", 0.8854, 0.0892, 0.8309], ["O", 0.9699, 0.8232, 0.7426], ["O", 0.844, 0.3197, 0.6268], ["O", 0.0668, 0.2215, 0.6834], ["O", 0.2834, 0.2734, 0.4802], ["O", 0.3129, 0.1701, 0.6534], ["Sn", 0.1162, 0.9646, 0.57], ["O", 0.8791, 0.3732, 0.987], ["O", 0.9851, 0.9979, 0.9071], ["O", 0.5747, 0.2874, 0.6353], ["O", 0.0681, 0.1447, 0.5666], ["O", 0.351, 0.8297, 0.7939], ["O", 0.8781, 0.351, 0.4509], ["O", 0.6231, 0.3161, 0.8659], ["O", 0.627, 0.2833, 0.5397], ["O", 0.1485, 0.2138, 0.876], ["O", 0.4964, 0.1994, 0.9442], ["O", 0.1825, 0.8384, 0.7055], ["Ti", 0.7693, 0.3604, 0.8899], ["O", 0.7833, 0.9623, 0.7665], ["O", 0.987, 0.8255, 0.568], ["Sn", 0.383, 0.471, 0.7102], ["O", 0.5874, 0.1246, 0.8114], ["Sn", 0.6086, 0.8871, 0.6189], ["O", 0.0902, 0.3626, 0.5298], ["O", 0.0153, 0.5501, 0.4759], ["O", 0.8821, 0.8407, 0.8378], ["O", 0.1619, 0.0853, 0.4558], ["O", 0.0209, 0.5847, 0.8888], ["Sn", 0.221, 0.222, 0.538], ["Sn", 0.9721, 0.3402, 0.5806], ["Sn", 0.8783, 0.2492, 0.687], ["O", 0.6697, 0.3982, 0.7846], ["O", 0.7454, 0.6451, 0.7567], ["O", 0.94, 0.3171, 0.7457], ["O", 0.8797, 0.0519, 0.6796], ["O", 0.9028, 0.5503, 0.8068], ["O", 0.7614, 0.7322, 0.8968], ["O", 0.0242, 0.7681, 0.9482], ["O", 0.2414, 0.0436, 0.9531], ["Sn", 0.8779, 0.8625, 0.9156], ["O", 0.188, 0.824, 0.4711], ["O", 0.2269, 0.4136, 0.0094], ["Ti", 0.5439, 0.458, 0.8321], ["Sn", 0.2744, 0.2927, 0.8315], ["Sn", 0.829, 0.7096, 0.702], ["O", 0.6375, 0.8131, 0.818], ["O", 0.7109, 0.4682, 0.9387], ["O", 0.8014, 0.221, 0.9135]]}, "definitions": "The barrier for holes is the channel's valence edge less the insulator's, and that for electrons is the insulator's conduction edge less the channel's. By our own rule, the glass's valence edge passes over one filled level for every 20 anions, which in oxides usually puts it 0.2 to 0.7 eV under the highest, and with nitrogen can put it further. Its conduction edge passes over up to as many empty levels that are spread over fewer than ten atoms.", "notes_on_the_results": {"why_null": "Most of this design's stacks have no gap, so charge can cross their interfaces and pin the line-up. The mean barriers are left null, as are those of each stack with no gap."}, "run_times": ["r²SCAN and HSE06 on the channel's crystal in our DFT code (8 atoms): 26 s on 16 vCPUs (Intel Xeon).", "melt, quench and vibrations of the glass with PET-MAD, 6 runs (111 atoms): 895 to 1,900 s each on 4 vCPUs (AMD EPYC, Intel Xeon).", "r²SCAN relaxation of the glass in our DFT code, 6 runs (111 atoms): 127 to 674 s each on 16 vCPUs (AMD EPYC, Intel Xeon).", "levels of the glass in our DFT code, once with HSE06 and twice with dielectric-dependent PBE0, 6 runs (111 atoms): 401 to 671 s each on 16 vCPUs (AMD EPYC, Intel Xeon).", "melt and quench of the insulator on the channel with PET-MAD, 10 runs (224 atoms): 416 to 1,428 s each on 16 vCPUs (AMD EPYC, Intel Xeon).", "r²SCAN relaxation of the stack in our DFT code, 10 runs (224 atoms): 136 to 316 s each on 16 vCPUs (AMD EPYC, Intel Xeon)."]}